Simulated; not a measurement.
{"formula": "NiRhIrPd", "space_group": "P4mm", "property": "Mössbauer parameters", "of": {"nucleus": "193Ir"}, "method": {"name": "r²SCAN", "program": "dft", "known_error": "These runs use the DFT code's usual PAW data, as the ground state did."}, "notes": ["The hyperfine field rests on the calculated magnetic order, leaves out its orbital and dipolar parts, which can be as large, and isn't given as a value. It has hardly been tested at this nucleus, and may be several times off.", "Spin–orbit coupling is left out, which can move the gradients at and beside Ir. In our tests it moved some heavy elements' by next to nothing, and Bi's in Bi₂Se₃ by over half.", "The gradients are those of the magnetic state, whose order, uneven filling of the orbitals or slight distortion can give a site a gradient or an asymmetry that the structure's symmetry forbids.", "The remaining notes are on the crystal's structure and ground state.", "r²SCAN can give a metal moments that are too large, or that the real one lacks, and can choose the wrong order."], "caution": "The crystal's structure or ground state is in some doubt; see the notes after the results.", "values": {"sites": {"Ir": {"isomer_shift_mm_per_s": 0.65, "quadrupole_splitting_mm_per_s": 0.31, "Vzz_1e21_V_per_m2": 2.02, "asymmetry": 0, "Vzz_axis": "along c", "contact_hyperfine_field_T": null}}}, "structure": {"cell": {"a": 2.701, "c": 7.352}, "sites": [["Ni", "1a", 0, 0, 0], ["Rh", "1a", 0, 0, 0.4823], ["Ir", "1b", 0.5, 0.5, 0.2307], ["Pd", "1b", 0.5, 0.5, 0.7556]], "relaxed_in": "r²SCAN", "starting_structure": "a calculated one from the Alexandria database"}, "ground_state": {"method": "r²SCAN", "program": "dft", "energy_above_hull_meV_per_atom": 51, "magnetic_order": "antiferromagnetic", "kind_of_order_is_decided_in_this_method": false}, "notes_on_the_results": {"notes": ["The parameters are for atoms at rest. Velocities are for the γ ray of 73 keV. The splitting has the sign of eQVzz, for the ground level's tabulated quadrupole moment Q of +751 mb (Stone, IAEA, INDC(NDS)-0833, 2021).", "At Ir the calculation gives a contact hyperfine field of size 16.9 T.", "By Löwdin's projections in the DFT code, Ir's d orbitals hold 7.88 electrons, and dxy + dx²−y² − (dxz + dyz)/2 − dz² is −0.06, with z along the axis of Vzz. These counts move charge from anions to cations, so they compare only between sites with like neighbours, and to about 0.03 electron. A positive imbalance makes Vzz more positive, but uneven p orbitals, which aren't counted, often outweigh it.", "The isomer shift is against Ir metal, from the density at the nucleus by a straight line that is fitted to the measured shifts of 7 sites. So few sites make the known error itself unsure, and five of them are complex ions, which we calculated in salts of our own choice.", "The remaining notes are on the crystal's structure and ground state.", "The magnetic order is undecided, since the lowest states are too close to rank with confidence."]}, "run_times": {"this_property": ["r²SCAN single point with electric field gradients (8 atoms, 3,528 k-points, spin-polarised): 52 s on 16 vCPUs (Intel Xeon).", "r²SCAN single point with electric field gradients on a coarser k-mesh as a check (8 atoms, 1,734 k-points, spin-polarised): 1.8 min on 4 vCPUs (Intel Xeon).", "r²SCAN single point (8 atoms, 2,312 k-points, spin-polarised): 56 s on 16 vCPUs (AMD EPYC).", "Together these used 36 vCPU-minutes."]}}